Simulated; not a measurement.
{"formula": "MnGa", "space_group": "P4/mmm", "property": "Bader charges", "method": {"name": "r²SCAN, with Bader's analysis of the density", "program": "our DFT code", "known_error": "In our tests on over 100 crystals, our DFT code's and VASP's mean charges of an element differed by 0.01 e in the median, and by about 0.3 e at most, in perchlorates, where our DFT code's match a calculation with all the electrons."}, "notes": ["A Bader charge is not an oxidation state: in a salt it's usually smaller, and in an alloy it also counts how the atoms share the space.", "Our own script averages the atoms' charges, and gives any maximum of the density on a bond between two like atoms of a non-metal or metalloid to those atoms.", "Electrons between the atoms, as in an electride, count as an atom's unless the density has a maximum there.", "The remaining notes are on the crystal's structure and ground state.", "r²SCAN can give a metal moments that are too large, or that the real one lacks, and can choose the wrong order.", "r²SCAN's large moments on Mn made several metals' volumes over 5% too large in our tests."], "caution": "The crystal's structure or ground state is in some doubt; see the notes after the results.", "structure": {"cell": {"a": 2.78, "c": 3.654}, "sites": [["Mn", "1a", 0, 0, 0], ["Ga", "1d", 0.5, 0.5, 0.5]], "relaxed_in": "r²SCAN", "starting_structure": "a calculated one from the Materials Project"}, "values": {"mean_charges_e": {"Mn": 0.33, "Ga": -0.33}, "mean_basin_volumes_Å3": {"Mn": 12.6, "Ga": 15.6}}, "ground_state": {"method": "r²SCAN", "program": "our DFT code", "energy_above_hull_meV_per_atom": 0, "magnetic_order": "antiferromagnetic"}, "notes_on_the_results": {"notes": ["The remaining notes are on the crystal's structure and ground state.", "Against the structure on which the magnetic orders were first compared, the lowest one's relaxation strains the crystal by up to 3.6%."]}, "run_times": {"this_property": ["Our DFT code, r²SCAN single point with Bader charges (4 atoms, 3,888 k-points, spin-polarised): 16 s on 4 vCPUs (AMD EPYC)."]}}